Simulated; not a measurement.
{"formula": "ScSnMoO6", "space_group": "P4_2nm", "property": "Mössbauer parameters", "of": {"nucleus": "119Sn"}, "method": {"name": "r²SCAN", "program": "dft", "known_error": "In our tests its isomer shifts missed 27 measured ones by 0.12 mm/s on average, and its splittings were typically a quarter off, and too large for tin(II)."}, "notes": ["The parameters are for atoms at rest. Velocities are for the γ ray of 23.87 keV. They are calculated without the U, on the structure and in the magnetic order that r²SCAN+U gave. The splitting has the sign of eQVzz, for the excited level's tabulated quadrupole moment Q of −132 mb (Stone, IAEA, INDC(NDS)-0833, 2021).", "The hyperfine field rests on the calculated magnetic order, leaves out its orbital and dipolar parts, and isn't given as a value. At Sb in Pd₂MnSb it was 15% too large (Phys. Rev. C 13, OSTI 7362589).", "The isomer shift is against CaSnO₃ or SnO₂, from the density at the nucleus by a straight line that is fitted to the measured shifts of 27 sites. How well it ranks similar crystals hasn't been tested.", "Spin–orbit coupling is left out, which can move the gradients at and beside Sn. In our tests it moved some heavy elements' by next to nothing, and Bi's in Bi₂Se₃ by over half.", "The gradients are those of the magnetic state, whose order, uneven filling of the orbitals or slight distortion can give a site a gradient or an asymmetry that the structure's symmetry forbids.", "The remaining notes are on the crystal's structure and ground state.", "The gap in r²SCAN+U may be too narrow, but a U on Mo or W can also open a gap in a crystal that is really a metal.", "r²SCAN+U can choose the wrong magnetic order, or give one to a crystal that really has none.", "A U can give moments to a compound with one d electron that really has none, as it does the metal SrVO₃, and VO₂, whose ions really pair."], "caution": "The crystal's structure or ground state is in some doubt; see the notes after the results.", "values": {"sites": {"Sn": {"isomer_shift_mm_per_s": 0.23, "quadrupole_splitting_mm_per_s": -0.63, "Vzz_1e21_V_per_m2": 7.16, "asymmetry": 0.6, "Vzz_axis": "at right angles to c", "contact_hyperfine_field_T": null}}}, "structure": {"cell": {"a": 4.71, "c": 9.556}, "sites": [["Sc", "2a", 0, 0, 0], ["Sn", "2a", 0, 0, 0.3368], ["Mo", "2a", 0, 0, 0.6691], ["O", "4c", 0.1894, 0.1894, 0.5093], ["O", "4c", 0.1943, 0.1943, 0.8312], ["O", "4c", 0.2106, 0.2106, 0.1744]], "relaxed_in": "r²SCAN+U (U = 2.7 eV on Mo)", "starting_structure": "a calculated one from the Alexandria database"}, "ground_state": {"method": "r²SCAN+U", "program": "dft", "energy_above_hull_meV_per_atom": 28, "magnetic_order": "antiferromagnetic"}, "notes_on_the_results": {"notes": ["At Sn the calculation gives a contact hyperfine field of size 22.4 T.", "By Löwdin's projections, Sn's valence shell holds 0.84 s and 1.44 p electrons, of which the p orbital along the axis of Vzz holds 0.46 electrons, and the two across it 0.49 each on average. These counts move charge from anions to cations, so they compare only between sites with like neighbours, and to about 0.03 electron. In our tests an imbalance of under 0.2 electron followed the gradient poorly. In a few test crystals an s electron was worth about +3.6 mm/s of shift, and a p electron −0.4.", "The remaining notes are on the crystal's structure and ground state.", "The electrons with a U may settle in several states, and this is the lowest that a search found in this cell."]}, "run_times": {"this_property": ["r²SCAN single point (18 atoms, 75 k-points, spin-polarised): 45 s on 4 vCPUs (AMD EPYC).", "r²SCAN single point, 2 runs (18 atoms, 192 k-points, spin-polarised): 31 to 43 s each on 16 vCPUs (AMD EPYC).", "r²SCAN single point with electric field gradients (18 atoms, 192 k-points, spin-polarised): 27 s on 16 vCPUs (AMD EPYC).", "Together these used 30 vCPU-minutes."]}}